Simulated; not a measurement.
{"formula": "Au5Zn4In", "space_group": "P4/mmm", "property": "plasma frequency and Fermi velocity", "method": {"name": "r²SCAN", "program": "The DFT code and BoltzTraP2 26.3.1", "known_error": "In our tests on 28 metals, its plasma frequencies missed the measured ones by 13% in the median and were mostly too high, most of all in the magnets Fe and FeSn, at 1.7 and 2.6 times the measured."}, "notes": ["BoltzTraP2 interpolated the bands from 1965 irreducible k-points. The sums over the Fermi surface are at 300 K, without spin–orbit coupling. The plasma frequency is Drude's, unscreened. All electrons are taken to have one mean free path λ, which isn't calculated. Correlations that make electrons heavier are left out."], "values": {"plasma_frequency_eV": 7.97, "rms_fermi_velocity_1e5_m_per_s": 13.1, "resistivity_times_mean_free_path_1e-16_ohm_m2": 10.5, "lowest_plasma_frequency_eV": 7.4, "highest_plasma_frequency_eV": 8.24, "resistivity_times_mean_free_path_along_best_axis_1e-16_ohm_m2": 10.0, "resistivity_times_mean_free_path_along_worst_axis_1e-16_ohm_m2": 11.6}, "structure": {"cell": {"a": 3.227, "c": 15.867}, "sites": [["Au", "1a", 0, 0, 0], ["Au", "2g", 0, 0, 0.19], ["Au", "2g", 0, 0, 0.3782], ["Zn", "2h", 0.5, 0.5, 0.0948], ["Zn", "2h", 0.5, 0.5, 0.284], ["In", "1d", 0.5, 0.5, 0.5]], "relaxed_in": "r²SCAN", "starting_structure": "a calculated one from the Alexandria database"}, "ground_state": {"method": "r²SCAN", "program": "dft", "energy_above_hull_meV_per_atom": 45, "magnetic_order": "none"}, "notes_on_the_results": {"notes": ["The plasma frequency is 8.24 eV in the ab plane and 7.40 along c, with a root mean square of 7.97. On their own k-mesh, these sums have 0.24 states per eV and atom at the Fermi level.", "The resistivity times λ is 10.0 × 10⁻¹⁶ Ω m² in the ab plane and 11.6 along c, with a harmonic mean of 10.5."]}, "run_times": {"this_property": ["r²SCAN single point with band energies (10 atoms, 288 k-points, bands at 56 k-points): 18 s on 4 vCPUs (AMD EPYC).", "r²SCAN single point with band energies, 10 runs (10 atoms, 288 k-points): from 12 s (bands at 132 k-points) to 44 s (bands at 320 k-points) on 16 vCPUs (AMD EPYC), summing to 3.5 min.", "BoltzTraP2, band interpolation and Boltzmann transport, 5 runs (10 atoms, 7 bands): from 17 s (56 irreducible k-points) to 46 s (1,965 irreducible k-points) on 4 vCPUs (AMD EPYC), summing to 2.0 min.", "Together these used 65 vCPU-minutes."]}}